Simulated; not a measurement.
{"formula": "SrNiSiN", "space_group": "P4/nmm", "property": "plasma frequency and Fermi velocity", "method": {"name": "r²SCAN", "program": "The DFT code and BoltzTraP2 26.3.1", "known_error": "In our tests on 28 metals, its plasma frequencies missed the measured ones by 13% in the median and were mostly too high, most of all in the magnets Fe and FeSn, at 1.7 and 2.6 times the measured."}, "notes": ["BoltzTraP2 interpolated the bands from 1001 irreducible k-points. The sums over the Fermi surface are at 300 K, without spin–orbit coupling. The plasma frequency is Drude's, unscreened. All electrons are taken to have one mean free path λ, which isn't calculated. Correlations that make electrons heavier are left out."], "structure": {"origin_choice": 2, "cell": {"a": 3.77, "c": 8.712}, "sites": [["Sr", "2c", 0.25, 0.25, 0.3529], ["Ni", "2a", 0.75, 0.25, 0], ["Si", "2c", 0.25, 0.25, 0.847], ["N", "2c", 0.25, 0.25, 0.6532]], "relaxed_in": "r²SCAN", "starting_structure": "a calculated one from the Alexandria database"}, "values": {"plasma_frequency_eV": 3.03, "rms_fermi_velocity_1e5_m_per_s": 4.0, "resistivity_times_mean_free_path_1e-16_ohm_m2": 23.0, "lowest_plasma_frequency_eV": 1.87, "highest_plasma_frequency_eV": 3.47, "resistivity_times_mean_free_path_along_best_axis_1e-16_ohm_m2": 18.0, "resistivity_times_mean_free_path_along_worst_axis_1e-16_ohm_m2": 51.9}, "ground_state": {"method": "r²SCAN", "program": "dft", "energy_above_hull_meV_per_atom": 42, "magnetic_order": "none"}, "notes_on_the_results": {"notes": ["The plasma frequency is 3.47 eV in the ab plane and 1.87 along c, with a root mean square of 3.03. On their own k-mesh, these sums have 0.34 states per eV and atom at the Fermi level.", "The resistivity times λ is 18.0 × 10⁻¹⁶ Ω m² in the ab plane and 51.9 along c, with a harmonic mean of 23.0."]}, "run_times": {"this_property": ["r²SCAN single point with band energies, 2 runs (8 atoms, 384 k-points): 13 s (bands at 72 k-points) and 15 s (bands at 165 k-points) on 4 vCPUs (AMD EPYC).", "r²SCAN single point with band energies, 5 runs (8 atoms, 384 k-points): from 7 s (bands at 320 k-points) to 19 s (bands at 1,001 k-points) on 16 vCPUs (AMD EPYC), summing to 52 s.", "BoltzTraP2, band interpolation and Boltzmann transport, 4 runs (8 atoms, 4 bands): from 4 s (72 irreducible k-points) to 8 s (1,001 irreducible k-points) on 4 vCPUs (AMD EPYC), summing to 20 s.", "Together these used 17 vCPU-minutes."]}}